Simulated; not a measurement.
{"material": "amorphous Bi₁₆Nb₁₅Te₆₉ oxide", "nominal_atomic_percent": {"Bi": 5.34, "Nb": 5.01, "O": 66.61, "Te": 23.04}, "how_its_cells_were_made": "The learned potential PET-MAD-S 1.6 cooled 6 melts of about 98 atoms (starting temperature 2700 to 3200 K) at 60 to 70 K/ps, with its pressure corrected to DFT's, to 45% of their starting temperature, and then to 300 K in a few ps. VASP, in r²SCAN+rVV10 without spin, then relaxed each glass's atoms and volume at 0 K. Springs kept the hot anions from pairing. So fast a quench leaves more disorder than a real glass has, and the composition may really crystallise or unmix.", "cell": "Number 4 of 6. One cell's values scatter about the glass's.", "atoms_in_the_cell": {"Bi": 5, "Nb": 5, "O": 64, "Te": 22}, "structure": {"method": "A learned potential's quench, last relaxed in r²SCAN+rVV10 by our DFT code.", "cubic_cell_side_angstrom": 11.402, "positions_angstrom": {"Bi": [[7.38, 11.38, 8.47], [1.29, 8.6, 9.01], [2.43, 8.23, 1.96], [10.92, 5.32, 0.07], [7.16, 7.92, 0.86]], "Nb": [[3.83, 3.92, 7.86], [2.77, 0.51, 7.98], [9.49, 0.11, 4.04], [4.36, 9.29, 7.84], [10.6, 11.29, 7.21]], "O": [[4.93, 5.14, 3.46], [2.07, 0.64, 3.7], [6.08, 10.19, 2.23], [10.45, 3.21, 10.64], [8.6, 9.71, 4.3], [1.03, 9.64, 2.94], [11.13, 0.37, 11.22], [3.9, 7.93, 9.03], [8.24, 5.84, 3.74], [1.95, 9.64, 0.33], [7.01, 5.8, 1.23], [1.91, 3.94, 7.39], [7.81, 5.18, 7.92], [10.68, 1.38, 3.28], [7.86, 0.82, 3.14], [4.5, 11.15, 8.43], [4.86, 2.85, 6.56], [8.75, 10.09, 7.04], [9.2, 5.58, 10.08], [3.82, 5.38, 6.55], [9.26, 0.81, 5.66], [9.29, 7.77, 1.19], [3.32, 2.2, 8.72], [4.92, 1.24, 4.32], [6.34, 0.22, 6.54], [6.24, 1.44, 10.13], [6.7, 7.03, 10.35], [5.54, 4.16, 8.95], [0.72, 6.93, 2.25], [7.01, 4.25, 5.44], [8.52, 7.72, 8.3], [5.64, 7.91, 3.54], [0.79, 0.85, 7.46], [1.68, 7.14, 7.42], [4.0, 4.73, 0.62], [8.37, 9.61, 10.94], [2.53, 9.93, 7.53], [10.89, 7.55, 9.75], [9.4, 4.38, 1.65], [1.34, 3.84, 0.75], [10.93, 5.5, 4.33], [2.28, 6.86, 11.31], [9.45, 10.56, 1.9], [10.35, 3.74, 7.48], [3.28, 7.01, 4.65], [6.31, 9.16, 8.5], [0.83, 2.97, 5.06], [1.91, 11.39, 9.75], [5.98, 1.73, 1.43], [7.35, 2.33, 7.62], [11.23, 9.71, 7.91], [3.18, 5.06, 9.36], [9.35, 3.36, 4.46], [9.56, 0.67, 8.48], [9.69, 7.59, 5.74], [3.62, 9.82, 3.45], [11.19, 10.71, 5.07], [0.92, 7.74, 4.93], [8.6, 1.65, 0.51], [3.04, 0.85, 6.14], [0.35, 5.12, 9.34], [3.24, 2.63, 2.37], [4.02, 0.2, 0.08], [4.78, 8.74, 6.16]], "Te": [[9.97, 9.43, 0.46], [4.87, 1.9, 11.27], [3.89, 6.21, 10.64], [8.73, 4.91, 5.46], [7.35, 0.29, 1.38], [1.95, 6.16, 5.87], [7.39, 3.68, 8.97], [10.04, 6.31, 8.57], [6.37, 1.94, 5.74], [10.46, 1.96, 0.63], [6.72, 7.25, 8.52], [2.68, 4.37, 1.94], [0.4, 3.35, 8.53], [1.97, 0.11, 0.2], [10.91, 7.3, 3.73], [1.65, 10.33, 4.59], [5.41, 9.8, 3.97], [5.12, 6.37, 4.8], [11.13, 3.31, 3.66], [7.68, 4.53, 2.39], [8.24, 8.73, 5.89], [3.18, 2.01, 4.52]]}}, "density": {"method": "The volume that VASP's r²SCAN+rVV10 gave after the learned potential's quench.", "known_error": "It was 4% from the measured density (root mean square) in 45 oxide glasses and dense films.", "g_per_cm3": 5.98}, "thermal_conductivity": {"method": "Calculated by the harmonic theory of Allen and Feldman, in r²SCAN+rVV10 without spin, by our plane-wave PAW DFT code. That relaxed the cell's atoms again at its volume, to 0.003 eV/Å, and found its force constants by perturbation theory, at 500 eV and Γ. They were interpolated to 4×4×4 wavevectors, with the long-ranged forces of the Born charges. A mode's diffusivity sums its couplings to the others by the heat flux, and we gave that sum's delta function a Gaussian's standard deviation of 0.92 meV, which is four spacings of the lower half of the modes. The modes have Bose–Einstein statistics, and the structure is frozen at every temperature. Anharmonicity, the long free paths of sound waves, any electrons' heat and a film's interfaces are left out.", "known_error": "It usually reads low, and it failed its check on films. For about 55 bulk oxide glasses at room temperature, it gave a median 0.8 of the measured value, and 0.65 to 1.1 for eight in ten. About a quarter of those were measured as diffusivities, which we multiplied by our own heat capacities. For 19 oxide and nitride films the median was 0.8 too, but that range was 0.5 to 1.6, and it predicted the changes between one laboratory's films no better than assuming none. In–Zn and In–Ga–Zn oxides read 0.45 to 0.75, and no oxide of Hf or Zr could be checked. Other temperatures are nearly unchecked, and the cold values can be much lower still, as Si₃N₄'s was at 100 K.", "at_300_k_w_per_m_k": 0.541, "along_x_y_and_z_at_300_k_w_per_m_k": [0.587, 0.548, 0.487], "by_temperature_w_per_m_k": {"100 K": 0.313, "150 K": 0.402, "200 K": 0.463, "250 K": 0.508, "300 K": 0.541, "400 K": 0.582, "500 K": 0.606, "600 K": 0.621}}, "dielectric_response": {"method": "Perturbation theory in r²SCAN+rVV10 by our DFT code, on a shifted 2×2×2 mesh, with the ions' part from the harmonic modes at Γ. One soft mode can dominate that part in a cell.", "known_error": "These weren't themselves checked against measurements. In 356 oxide cells both constants were a median 2% above those of a method in VASP, whose static constant erred by about 25% against measured oxides. That one was 1.6 to 1.8 times too high for five of nine films with much La or Zr, and only 0.4 to 0.6 of the four highest measured constants, those of Nb₂O₅, SrTa₂O₆, LaLuO₃ and a bismuth borate.", "electronic_dielectric_constant": 4.82, "static_dielectric_constant": 30.5, "mean_born_charges_e": {"Bi": 4.55, "Nb": 6.37, "O": -2.33, "Te": 4.3}}, "run_times": ["r²SCAN+rVV10 relaxation, perturbation theory with a field and Allen–Feldman sums in our DFT code (96 atoms): 633 s on 16 vCPUs (AMD EPYC)."]}